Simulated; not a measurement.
{"material": "amorphous SiO₂/largely crystalline HfO₂ with an oxide layer of 75% Th and 25% Al", "family": "dipole layers between amorphous silica and largely crystalline hafnia", "design": {"dopant": "Th", "codopant": "Al", "share": 25}, "added_cations_1e14_per_cm2": {"Al": 1.81, "Th": 5.44}, "method": "Learned potentials made this structure. NEP89 quenched the two films, and PET-MAD relaxed them, and then, with every mass set to 25 u, melted the middle of the stack at 5000 K, held it at 3200 K for 4.5 ps, cooled it to 1400 K in 9 ps and then to 100 K, and relaxed it. r²SCAN at 500 eV (PAW, Γ point, dipole correction) then relaxed it for up to 12 steps, towards 0.12 eV/Å. Atoms tagged 0 stayed where the potentials put them, and those tagged 2 moved as one body. The undoped stacks' and crystalline oxides' values were calculated beforehand in the DFT code, with the same PAW files. A threshold shift is the vacuum step of a blank, which is the same stack with a layer of HfO₂, less this stack's.", "check_against_measurements": "This method missed its check: for six elements, differences between mean shifts were 0.32 V off, where 0.25 was allowed and predicting no change gives 0.44. That supports a large change's direction, and not its size. The other quantities are unchecked. Measured with Al alone, in other stacks: +40 mV for each 10¹⁴/cm² (Suarez-Segovia et al., IEEE Electron Device Letters), and +0.12 V for 0.56 nm of its oxide (Zheng et al., IEEE Transactions on Electron Devices, 2022). No measured shift was compared for Th.", "limits": "There is no silicon channel, gate metal or fixed charge, and the layer was put at the interface by hand. The potentials have no explicit long-range electrostatics. PET-MAD's energies favour large dipoles more than r²SCAN's do, so it probably exaggerates differences between layers. The slab's free faces can set its gap. The melt's height is fixed by an assumed volume for each oxide, which the added thickness mostly repeats.", "note": "This is one small glass. Its step scatters from glass to glass by 0.6 to 1.2 V, depending on the layer, so only the mean of many is a prediction. A state's shares are as the DFT code divides it among the atoms, and another division would give other shares.", "zero_of_the_shifts": "The blank only adds HfO₂ to HfO₂, which should shift nothing, yet its vacuum step lies 0.26 ± 0.05 V from that of the stack with no layer, for an unknown cause. So the zero of these shifts is unsure by about that much, and those from the blank were mostly more negative than the measured ones. This layer's mean shift is negative from the blank and positive from the stack with no layer, so the calculation doesn't show which way it moves a threshold.", "threshold_shift_of_all_cells_V": {"mean": -0.252, "standard_error": 0.064, "cells": 127, "mean_from_the_stack_with_no_layer": 0.019}, "r2SCAN": {"vacuum_step_hafnia_less_silica_eV": -1.99, "slab_gap_eV": 4.106, "highest_filled_state_shares": {"O": 0.95, "Si": 0.02, "Hf": 0.01, "Th": 0.02, "Al": 0.0}, "lowest_empty_state_shares": {"O": 0.42, "Si": 0.0, "Hf": 0.47, "Th": 0.09, "Al": 0.01}, "threshold_shift_V": 0.095, "largest_force_left_eV_per_angstrom": 0.087, "dopants": {"Al": {"effective_coordination_number": 5.39, "oxygen_bond_angstrom": 1.882, "share_of_its_oxygens_on_Si": 0.27, "share_of_its_oxygens_on_Hf": 0.73}, "Th": {"effective_coordination_number": 6.16, "oxygen_bond_angstrom": 2.386, "share_of_its_oxygens_on_Si": 0.58, "share_of_its_oxygens_on_Hf": 0.56}}, "Si_O_Si_bridges": 37, "oxygens_on_one_Si": 23, "O_O_bonds": 0}, "structure_from_the_learned_potentials": {"cell_angstrom": [10.5, 10.5, 29.0], "elements": "O O O O Si Si O Si Si Si Si O O Si O O O O Si O O O Si O O O Si Si O Si Si Si Si O O O O Si O O O Si O Si O O O O Si O O O O O O Si Si O Si O O O O O Si O O O O Si O O Hf O O O O O O O O O O O O O O Hf O Hf O Hf O O Hf O O O O O Hf Hf O Hf O O O O O Hf O Hf Hf Hf O Hf O Hf O Hf O O O O O O Hf Hf Hf O Hf O O O Hf Hf Hf O O O O Hf Hf O Th O O Th O O Th Th O O Al O O Th Th O O O O O O Al O", "tags": "11100110101111110100100100100100010101110111101110000011010011101010010111211112112221122211221212112121222222211222121212121112221211212112111211111111111111111111111", "positions_angstrom": [[2.026, 3.633, 10.654], [0.225, 6.95, 15.085], [2.123, 0.657, 9.752], [1.158, 9.436, 7.087], [10.282, 9.322, 7.893], [9.07, 8.541, 13.288], [4.159, 8.724, 15.018], [3.871, 9.848, 6.401], [3.108, 3.3, 11.819], [7.702, 5.45, 6.353], [3.624, 0.298, 9.261], [3.651, 7.217, 10.018], [0.505, 5.744, 10.761], [9.398, 4.304, 20.011], [4.526, 0.631, 15.428], [7.715, 0.57, 14.414], [6.388, 6.367, 6.154], [5.677, 9.916, 13.239], [8.786, 3.986, 8.746], [4.925, 8.612, 6.231], [10.368, 4.157, 8.994], [4.45, 1.598, 8.723], [5.206, 7.167, 6.914], [9.998, 7.41, 12.464], [5.641, 7.363, 8.479], [8.546, 9.056, 5.313], [3.466, 8.504, 10.968], [4.771, 2.083, 7.21], [7.656, 3.997, 5.618], [1.201, 4.665, 9.726], [1.164, 9.407, 5.475], [3.706, 4.853, 7.81], [9.131, 0.048, 5.716], [4.778, 4.955, 9.073], [3.899, 6.18, 6.874], [7.909, 3.695, 10.08], [9.299, 10.493, 7.346], [8.211, 4.659, 14.059], [0.434, 0.556, 11.726], [5.906, 6.205, 11.08], [9.624, 7.906, 7.433], [1.05, 10.202, 10.529], [1.454, 5.682, 13.121], [7.127, 0.19, 12.914], [2.856, 10.325, 13.477], [0.422, 7.996, 5.067], [1.879, 8.892, 11.154], [8.183, 9.583, 12.342], [5.083, 6.46, 9.73], [3.931, 3.467, 6.978], [6.352, 2.299, 7.077], [4.395, 0.877, 6.166], [0.125, 0.099, 5.01], [2.744, 9.601, 5.217], [10.29, 9.436, 13.96], [4.339, 10.149, 14.175], [9.46, 7.758, 5.797], [3.47, 6.208, 14.586], [7.792, 2.586, 6.424], [8.871, 6.288, 5.577], [9.449, 4.841, 12.987], [4.254, 9.832, 10.427], [6.888, 5.243, 13.325], [8.246, 1.367, 5.434], [8.044, 1.956, 15.169], [8.867, 2.793, 7.635], [1.986, 1.061, 15.792], [2.251, 5.004, 8.508], [7.91, 5.144, 7.958], [0.051, 5.862, 12.323], [3.472, 9.816, 7.989], [0.004, 9.539, 9.473], [7.315, 2.436, 18.617], [7.872, 7.796, 14.099], [1.576, 9.53, 23.987], [3.498, 9.566, 20.372], [3.242, 5.989, 20.24], [3.855, 3.836, 15.5], [1.244, 7.433, 19.119], [6.818, 6.032, 23.99], [1.688, 10.453, 18.271], [1.701, 8.889, 16.042], [1.89, 7.78, 22.171], [9.634, 9.535, 23.938], [9.63, 6.039, 23.945], [8.935, 5.925, 20.173], [2.854, 2.222, 20.308], [5.671, 0.782, 23.559], [4.421, 4.29, 21.977], [8.263, 6.036, 22.468], [8.797, 4.032, 18.35], [4.827, 7.659, 19.673], [4.42, 0.782, 21.972], [7.146, 4.284, 22.175], [7.834, 9.762, 18.57], [7.145, 0.784, 22.174], [6.065, 6.056, 20.26], [4.376, 6.042, 23.936], [2.343, 6.375, 17.077], [4.867, 6.237, 18.225], [5.674, 4.284, 23.562], [4.416, 1.06, 19.799], [7.144, 7.784, 22.177], [4.871, 4.556, 19.753], [1.894, 0.782, 22.17], [9.673, 0.784, 21.984], [9.632, 2.534, 23.939], [6.819, 9.534, 23.99], [1.891, 4.286, 22.165], [3.008, 9.532, 22.454], [4.377, 9.535, 23.927], [2.757, 2.647, 16.711], [0.535, 7.455, 16.851], [0.428, 0.782, 23.565], [9.672, 4.286, 21.985], [5.67, 7.783, 23.563], [8.57, 2.862, 20.359], [0.429, 4.283, 23.566], [6.341, 0.516, 18.918], [0.426, 7.781, 23.569], [8.425, 9.286, 20.335], [1.575, 6.029, 23.989], [0.507, 4.132, 19.85], [1.575, 2.536, 23.982], [3.344, 4.181, 18.177], [3.895, 4.52, 12.596], [10.23, 3.892, 16.523], [3.011, 6.034, 22.457], [8.261, 9.534, 22.466], [4.378, 2.535, 23.926], [1.801, 5.356, 18.823], [6.819, 2.534, 23.986], [0.952, 2.758, 17.743], [0.068, 5.595, 17.624], [8.263, 2.534, 22.465], [9.951, 7.928, 19.99], [3.01, 2.535, 22.452], [5.646, 2.658, 20.009], [9.248, 8.174, 17.989], [9.673, 7.781, 21.984], [3.622, 8.65, 18.181], [4.087, 5.614, 16.431], [3.231, 10.05, 16.71], [4.42, 7.782, 21.974], [0.854, 1.076, 13.842], [8.602, 4.953, 15.616], [3.903, 7.992, 12.435], [5.722, 7.143, 13.63], [5.964, 6.304, 15.884], [6.887, 1.471, 12.003], [0.532, 1.324, 19.637], [7.26, 6.06, 17.745], [9.669, 2.174, 15.347], [9.019, 0.923, 18.549], [2.137, 9.065, 19.279], [7.381, 2.091, 16.622], [0.642, 9.523, 20.296], [6.247, 3.573, 11.537], [1.911, 7.947, 13.886], [7.679, 3.099, 14.044], [4.337, 2.426, 11.279], [1.375, 3.959, 15.423], [2.203, 2.842, 13.13], [6.476, 8.218, 18.62], [6.224, 4.145, 18.14], [2.653, 4.552, 14.051], [3.834, 1.296, 17.865]]}, "structure_after_r2SCAN": {"cell_angstrom": [10.5, 10.5, 29.0], "elements": "O O O O Si Si O Si Si Si Si O O Si O O O O Si O O O Si O O O Si Si O Si Si Si Si O O O O Si O O O Si O Si O O O O Si O O O O O O Si Si O Si O O O O O Si O O O O Si O O Hf O O O O O O O O O O O O O O Hf O Hf O Hf O O Hf O O O O O Hf Hf O Hf O O O O O Hf O Hf Hf Hf O Hf O Hf O Hf O O O O O O Hf Hf Hf O Hf O O O Hf Hf Hf O O O O Hf Hf O Th O O Th O O Th Th O O Al O O Th Th O O O O O O Al O", "tags": "11100110101111110100100100100100010101110111101110000011010011101010010111211112112221122211221212112121222222211222121212121112221211212112111211111111111111111111111", "positions_angstrom": [[2.038, 3.643, 10.648], [0.436, 7.121, 15.052], [2.136, 0.678, 9.72], [1.158, 9.436, 7.087], [10.282, 9.322, 7.893], [9.267, 8.684, 13.24], [4.354, 8.91, 14.924], [3.871, 9.848, 6.401], [3.174, 3.37, 11.772], [7.702, 5.45, 6.353], [3.631, 0.312, 9.239], [3.647, 7.229, 10.01], [0.596, 5.828, 10.699], [9.691, 4.616, 19.864], [4.765, 0.833, 15.277], [7.978, 0.727, 14.348], [6.388, 6.367, 6.154], [5.906, 10.025, 13.163], [8.786, 3.986, 8.746], [4.925, 8.612, 6.231], [10.361, 4.155, 9.027], [4.45, 1.598, 8.723], [5.206, 7.167, 6.914], [10.161, 7.545, 12.406], [5.641, 7.363, 8.479], [8.546, 9.056, 5.313], [3.524, 8.556, 10.914], [4.771, 2.083, 7.21], [7.656, 3.997, 5.618], [1.212, 4.674, 9.712], [1.164, 9.407, 5.475], [3.706, 4.853, 7.81], [9.131, 0.048, 5.716], [4.775, 4.967, 9.083], [3.899, 6.18, 6.874], [7.922, 3.727, 10.081], [9.299, 10.493, 7.346], [8.378, 4.816, 13.982], [0.488, 0.624, 11.702], [5.954, 6.293, 11.052], [9.624, 7.906, 7.433], [1.071, 10.236, 10.513], [1.625, 5.858, 13.041], [7.348, 0.323, 12.863], [3.053, 10.486, 13.381], [0.422, 7.996, 5.067], [1.946, 8.954, 11.162], [8.377, 9.702, 12.271], [5.083, 6.477, 9.724], [3.931, 3.467, 6.978], [6.352, 2.299, 7.077], [4.395, 0.877, 6.166], [0.125, 0.099, 5.01], [2.744, 9.601, 5.217], [10.472, 9.564, 13.926], [4.544, 10.316, 14.058], [9.46, 7.758, 5.797], [3.688, 6.387, 14.457], [7.792, 2.586, 6.424], [8.871, 6.288, 5.577], [9.633, 4.968, 12.939], [4.316, 9.869, 10.38], [7.072, 5.402, 13.235], [8.246, 1.367, 5.434], [8.268, 2.131, 15.105], [8.867, 2.793, 7.635], [2.231, 1.315, 15.698], [2.251, 5.004, 8.508], [7.91, 5.144, 7.958], [0.211, 6.001, 12.262], [3.472, 9.816, 7.989], [0.029, 9.541, 9.477], [7.588, 2.724, 18.521], [8.086, 7.962, 14.081], [1.906, 9.853, 23.868], [3.796, 9.885, 20.252], [3.534, 6.278, 20.119], [4.11, 4.042, 15.362], [1.525, 7.722, 19.028], [7.149, 6.354, 23.871], [1.971, 10.732, 18.163], [1.914, 9.143, 15.926], [2.221, 8.102, 22.051], [9.964, 9.858, 23.818], [9.96, 6.362, 23.826], [9.235, 6.228, 20.053], [3.192, 2.571, 20.193], [6.001, 1.105, 23.44], [4.751, 4.612, 21.858], [8.593, 6.358, 22.349], [9.066, 4.32, 18.23], [5.137, 7.95, 19.518], [4.751, 1.105, 21.853], [7.477, 4.607, 22.055], [8.119, 10.064, 18.433], [7.476, 1.106, 22.055], [6.341, 6.346, 20.132], [4.707, 6.365, 23.816], [2.604, 6.649, 16.967], [5.14, 6.522, 18.083], [6.005, 4.606, 23.443], [4.709, 1.353, 19.667], [7.475, 8.107, 22.058], [5.157, 4.852, 19.621], [2.224, 1.105, 22.051], [10.003, 1.106, 21.865], [9.963, 2.856, 23.82], [7.15, 9.857, 23.871], [2.222, 4.609, 22.046], [3.339, 9.854, 22.335], [4.708, 9.857, 23.808], [3.019, 2.889, 16.601], [0.781, 7.732, 16.773], [0.758, 1.104, 23.446], [10.002, 4.609, 21.866], [6.001, 8.106, 23.444], [8.877, 3.18, 20.248], [0.759, 4.605, 23.447], [6.627, 0.79, 18.864], [0.756, 8.103, 23.449], [8.711, 9.604, 20.208], [1.905, 6.351, 23.869], [0.796, 4.417, 19.728], [1.906, 2.858, 23.862], [3.619, 4.462, 18.035], [3.989, 4.629, 12.456], [10.499, 4.17, 16.416], [3.342, 6.356, 22.338], [8.591, 9.856, 22.347], [4.708, 2.857, 23.807], [2.091, 5.649, 18.708], [7.15, 2.856, 23.867], [1.204, 3.021, 17.625], [0.332, 5.863, 17.546], [8.593, 2.856, 22.346], [10.228, 8.244, 19.867], [3.34, 2.858, 22.333], [5.948, 2.958, 19.891], [9.538, 8.492, 17.871], [10.004, 8.103, 21.865], [3.886, 8.917, 18.07], [4.319, 5.835, 16.312], [3.466, 10.293, 16.582], [4.75, 8.105, 21.855], [1.024, 1.187, 13.789], [8.789, 5.151, 15.529], [4.052, 8.117, 12.369], [5.929, 7.319, 13.493], [6.173, 6.51, 15.734], [7.061, 1.601, 11.978], [0.81, 1.619, 19.512], [7.518, 6.335, 17.534], [9.885, 2.409, 15.277], [9.301, 1.222, 18.45], [2.426, 9.355, 19.181], [7.588, 2.245, 16.551], [0.941, 9.822, 20.194], [6.291, 3.659, 11.536], [2.112, 8.089, 13.809], [7.835, 3.264, 14.005], [4.388, 2.451, 11.288], [1.643, 4.262, 15.364], [2.306, 2.999, 13.129], [6.785, 8.493, 18.461], [6.502, 4.432, 17.997], [2.854, 4.739, 13.954], [4.12, 1.554, 17.738]]}, "run_times": ["melt and quench of 2 cells with the learned potential PET-MAD, 64 runs (167 atoms): 3,600 to 5,682 s each on 4 vCPUs (AMD EPYC).", "r²SCAN relaxation, 127 runs (167 atoms): 162 to 1,112 s each on 16 vCPUs (AMD EPYC, Intel Xeon).", "HSE06 single point, 4 runs (167 atoms): 688 to 862 s each on 16 vCPUs (AMD EPYC, Intel Xeon)."]}